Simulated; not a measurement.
{"formula": "TaW", "space_group": "P2_1/m", "property": "relaxed structure and formation energy", "method": {"name": "r²SCAN", "program": "dft", "known_error": "On alloys and other crystals with few anions or none in our tests, it missed measured formation enthalpies by 0.05 eV per atom and volumes by 1.5% on average. Its competing phases and elements may have used one too. Put on one zero, their energies agreed within 0.13 meV per atom in nine of ten, but about one magnetic run in fifty ended in another state."}, "notes": ["A learned potential took the relaxation's first steps, and DFT finished it. No distortion of lower symmetry was looked for, except any that an order of spins or orbitals brings, so the crystal may be unstable against one.", "The values with spin–orbit coupling rest on a further run, with no atom moved. All the others leave it out.", "The hull is built from a list of measured and predicted phases of these elements, in the same method. Most of those were relaxed by a learned potential and then loosely by DFT, which in a few left the potential's cell as it was.", "In our tests the cohesive energies of 22 transition metals missed by 0.4 eV per atom on average, and a compound carries its elements' errors in proportion.", "The states at the Fermi level are averaged over about 0.1 eV.", "The formation energy is relative to bcc Ta and bcc W."], "caution": "Some of these results are doubtful; see the notes after them.", "values": {"formation_energy_eV_per_atom": -0.067, "energy_above_hull_meV_per_atom": 40, "cohesive_energy_eV_per_atom": 8.03, "band_gap_eV": 0.0, "states_at_fermi_level_per_eV_per_atom": 0.77, "unenhanced_sommerfeld_coefficient_mJ_per_K2_per_mol_of_atoms": 1.81, "density_g_per_cm3": 18.03, "volume_Å3_per_atom": 16.8, "magnetic_order": "none", "formation_energy_with_spin_orbit_eV_per_atom": -0.064, "band_gap_with_spin_orbit_eV": 0.0, "states_at_fermi_level_with_spin_orbit_per_eV_per_atom": 0.77, "dimensions_of_bonding": 3, "is_polar": false, "nearest_neighbours_Å": {"Ta–W": 2.76}, "neighbours": {"Ta": "8 W (4 at 2.76 to 2.79 and 4 at 3.19 to 3.28 Å) and 6 Ta (4 at 2.82 and 2 at 3.20 Å)", "W": "8 Ta (4 at 2.76 to 2.79 and 4 at 3.19 to 3.28 Å) and 6 W (2 at 2.77, 2 at 2.82 and 2 at 3.23 Å)"}, "lowest_mixture_of_other_formulas": [{"formula": "Ta4W5", "space_group": "P-3m1", "share_of_atoms": 0.75, "formation_energy_eV_per_atom": -0.113, "structure_is_by_analogy": true}, {"formula": "Ta2W", "space_group": "I4/mmm", "share_of_atoms": 0.25, "formation_energy_eV_per_atom": -0.079, "structure_is_from": "Alexandria"}], "energy_above_that_mixture_meV_per_atom": 38}, "structure": {"cell": {"a": 2.82, "b": 4.554, "c": 5.325, "beta": 100.76}, "sites": [["Ta", "2e", 0.1326, 0.25, 0.373], ["W", "2e", 0.6193, 0.25, 0.8777]], "relaxed_in": "r²SCAN", "before_relaxation": {"source": "a calculated one from the Alexandria database", "space_group": "P2_1/m", "cell": {"a": 2.85, "b": 4.558, "c": 5.343, "beta": 100.81}, "sites": [["Ta", "2e", 0.1324, 0.25, 0.373], ["W", "2e", 0.6192, 0.25, 0.8774]]}}, "notes_on_the_results": {"notes": ["The crystal lies 40 meV per atom above another structure of this formula, one from OQMD in space group Imma. That structure has a formation energy of −0.107 eV per atom and 16.8 Å³ per atom, and is listed with 4 atoms in its primitive cell. On its own mesh of k-points, that structure's gap is zero in r²SCAN.", "No lower state came from starting with parallel or opposed spins."]}, "run_times": {"relaxation_and_ground_state": ["The learned potential PET-MAD, first guess at the structure, which DFT may not use (4 atoms): 10 s on 4 vCPUs (Intel Xeon).", "r²SCAN single point, 12 runs: from 8 s (4 atoms, 528 k-points, light settings) to 23 s (8 atoms, 264 k-points, spin-polarised, light settings) on 4 vCPUs (AMD EPYC), summing to 2.9 min.", "r²SCAN relaxation (4 atoms, 520 k-points, 7 steps): 21 s on 4 vCPUs (AMD EPYC).", "r²SCAN relaxation (4 atoms, 3,240 k-points, 9 steps): 35 s on 16 vCPUs (AMD EPYC).", "r²SCAN single point with band energies (4 atoms, 660 k-points, bands at 884 k-points): 8 s on 16 vCPUs (AMD EPYC).", "r²SCAN single point with density of states (4 atoms, 2,160 k-points): 11 s on 16 vCPUs (AMD EPYC).", "r²SCAN+SOC single point with density of states (4 atoms, 2,160 k-points): 30 s on 16 vCPUs (AMD EPYC).", "Together these used 36 vCPU-minutes."]}}